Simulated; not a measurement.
{"formula": "Hg2P2O7·2H2O", "space_group": "P-1", "property": "point defect", "of": {"defect": "O vacancy", "site": ["O", "2i", 0.1171, 0.1725, 0.555]}, "method": {"name": "DD-RSH-CAM supercell at one k-point, with the atoms held where r²SCAN left them after a search in PBEsol, and corrected for its size", "program": "VASP 6.6.1, with our DFT code for the band gap and the permittivities, and pydefect 0.10.1 for the correction", "known_error": "Seven anion vacancies' levels were 0.2 eV from measured ones on average."}, "notes": ["Charges from +2 to 0 were calculated, in a supercell of 102 atoms whose images lie 10.4 Å apart. There, at one mean-value k-point, away from Γ, VASP relaxed ten defect structures with PBEsol, and then, with r²SCAN, the best at each charge that the defect held. A relaxation stops, often at its first step in the second functional, once it is predicted to gain under 4 meV more in the first or 8 meV in the second, and that gain is counted. One that runs out of steps may have up to 50 meV left. The size correction (after Kumagai and Oba) uses a static permittivity of 7.5 to 12.1 by axis. Of three sites it is on the one that is lowest at a charge of +2, by 1.25 and 2.13 eV in PBEsol. Its other charges were started only there, and on another site its levels may differ. Of the nine sites that O has, only three were calculated.", "Only the nearest neighbours are listed, so longer bonds may be left out.", "In our tests on nine oxides of Zn, Cd or main-group metals, DD-RSH-CAM's gap was always wider than the measured one, by 0.7 eV on average. So this gap may be too wide, and levels may lie nearer one edge or both than is given.", "The remaining notes are on the crystal's structure and ground state.", "The gap in r²SCAN is typically 20 to 30% too narrow, by our tests."], "caution": "Some of these results are doubtful; see the notes after them.", "structure": {"cell": {"a": 6.949, "b": 7.444, "c": 7.968, "alpha": 84.65, "beta": 75.13, "gamma": 72.69}, "sites": [["Hg", "2i", 0.1938, 0.2275, 0.0246], ["Hg", "2i", 0.2571, 0.6398, 0.255], ["H", "2i", 0.1737, 0.279, 0.5143], ["H", "2i", 0.189, 0.1088, 0.6444], ["H", "2i", 0.2051, 0.0384, 0.3721], ["H", "2i", 0.4246, 0.9646, 0.2493], ["P", "2i", 0.2244, 0.5351, 0.6875], ["P", "2i", 0.3306, 0.7965, 0.86], ["O", "2i", 0.0072, 0.4321, 0.2269], ["O", "2i", 0.1171, 0.1725, 0.555], ["O", "2i", 0.1622, 0.7646, 0.018], ["O", "2i", 0.2718, 0.4866, 0.4975], ["O", "2i", 0.2746, 0.7331, 0.694], ["O", "2i", 0.2783, 0.9738, 0.2605], ["O", "2i", 0.3109, 0.0068, 0.8211], ["O", "2i", 0.3613, 0.3874, 0.7841], ["O", "2i", 0.4526, 0.315, 0.1316]], "relaxed_in": "r²SCAN", "starting_structure": "a measured one from the Crystallography Open Database"}, "values": {"host_band_gap_eV": 5.89, "stable_charges": [2, 0], "further_charges_may_be_stable": true, "transition_levels": [{"charges": "+2/0", "above_valence_band_eV": 4.18, "below_conduction_band_eV": 1.7}]}, "ground_state": {"method": "r²SCAN", "program": "our DFT code", "energy_above_hull_meV_per_atom": 5, "magnetic_order": "none"}, "notes_on_the_results": {"notes": ["VASP then ran DD-RSH-CAM on three of the defect's structures and on the perfect cell, with the atoms held. Those are the states that were stable in r²SCAN or might become so, and the hybrid hasn't tested any other charge. The valence-band top is the perfect cell's highest level, moved by r²SCAN's step from its k-point to the true top, and the gap of 5.9 eV is DD-RSH-CAM's by our DFT code. These values leave out spin–orbit coupling, which narrows the ground state's gap by 0.03 eV. DD-RSH-CAM's share of exact exchange falls from 100% at short range to 32% at long range, which is the inverse of the crystal's electronic permittivity, and is half way between at 0.3 Å.", "As the Fermi level rises through the gap, the defect's charge goes from +2 to 0. (+2/0) lies 4.18 eV above the valence-band top and 1.70 eV below the conduction-band bottom. It takes more than one electron at once (negative U), and there the charge +1 lies 0.74 eV higher. No negative state was found to be stable in the gap.", "Counting from the valence-band top, the study from r²SCAN's energies, in HSE06's gap of 3.8 eV, has (+2/0) at 2.55 eV. That puts (+2/0) 1.22 eV below HSE06's conduction-band bottom.", "At a charge of +2, one H atom nearby moves 2.0 Å away from the site, and then has 1 O at 1.06 Å, while one other H atom moves 2.0 Å away from the site. At a charge of 0, its 2 nearest H (at first 0.98 Å away) move about 0.6 Å inwards.", "At a charge of +2, DD-RSH-CAM leaves a force of 1.3 eV/Å, net of any in the perfect cell, on an atom, so that state might gain up to some tenths of an eV by relaxing.", "At a charge of 0 at least one starting structure didn't settle, or rearranged the whole cell, and is left out. No run was made at a negative charge, since the search stops where PBEsol shows no level of the defect's own for more electrons, so such a state isn't ruled out."]}, "run_times": {"this_property": ["Our DFT code, r²SCAN DFPT permittivity and Born charges with their ground state (34 atoms, 48 k-points, further k-points of its own for the field's response): 2.2 min on 16 vCPUs (Intel Xeon).", "Our DFT code, RPA@r²SCAN dielectric matrix at one q-point with its ground state (34 atoms, 2 k-points, 1,586 empty bands, 150 eV screening cutoff): 78 s on 16 vCPUs (Intel Xeon).", "Our DFT code, DD-RSH-CAM single point (34 atoms, 36 k-points): 4.0 min on 32 vCPUs (Intel Xeon).", "Our DFT code, DD-RSH-CAM's screened stand-in single point with band energies (34 atoms, 36 k-points, bands at 1 k-point): 3.9 min on 32 vCPUs (Intel Xeon).", "Our DFT code, r²SCAN single point, 2 runs (34 atoms): 8 s (36 k-points) and 19 s (120 k-points) on 16 vCPUs.", "Our DFT code, HSE06 single point with band energies (34 atoms, 36 k-points, bands at 1 k-point): 2.5 min on 32 vCPUs (AMD EPYC).", "Our DFT code, r²SCAN single point with band energies (34 atoms, 60 k-points, bands at 4 k-points): 10 s on 16 vCPUs (AMD EPYC).", "Our DFT code, r²SCAN DFPT Γ-point phonons, permittivity and Born charges with their ground state (34 atoms, 48 k-points, further k-points of its own for the field's response): 2.9 min on 16 vCPUs (AMD EPYC).", "pydefect, finite-size charge corrections, 12 runs: 2 to 5 s each on 4 vCPUs, summing to 35 s.", "Its runs, timed or not, include those on the perfect crystal, and the semilocal search for the defect's structures."]}}